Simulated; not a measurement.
{"material": "amorphous SiO₂/largely crystalline HfO₂ with an oxide layer of 75% Lu and 25% Zr", "family": "dipole layers between amorphous silica and largely crystalline hafnia", "design": {"dopant": "Lu", "codopant": "Zr", "share": 25}, "added_cations_1e14_per_cm2": {"Lu": 5.44, "Zr": 1.81}, "method": "Learned potentials made this structure. NEP89 quenched the two films, and PET-MAD relaxed them, and then, with every mass set to 25 u, melted the middle of the stack at 5000 K, held it at 3200 K for 4.5 ps, cooled it to 1400 K in 9 ps and then to 100 K, and relaxed it. r²SCAN at 500 eV (PAW, Γ point, dipole correction) then relaxed it for up to 12 steps, towards 0.12 eV/Å. Atoms tagged 0 stayed where the potentials put them, and those tagged 2 moved as one body. The undoped stacks' and crystalline oxides' values were calculated beforehand in the DFT code, with the same PAW files. A threshold shift is the vacuum step of a blank, which is the same stack with a layer of HfO₂, less this stack's.", "check_against_measurements": "This method missed its check: for six elements, differences between mean shifts were 0.32 V off, where 0.25 was allowed and predicting no change gives 0.44. That supports a large change's direction, and not its size. The other quantities are unchecked. No measured shift was compared for Lu. No measured shift was compared for Zr.", "limits": "There is no silicon channel, gate metal or fixed charge, and the layer was put at the interface by hand. The potentials have no explicit long-range electrostatics. PET-MAD's energies favour large dipoles more than r²SCAN's do, so it probably exaggerates differences between layers. The slab's free faces can set its gap. The melt's height is fixed by an assumed volume for each oxide, which the added thickness mostly repeats.", "note": "This is one small glass. Its step scatters from glass to glass by 0.6 to 1.2 V, depending on the layer, so only the mean of many is a prediction. A state's shares are as the DFT code divides it among the atoms, and another division would give other shares.", "zero_of_the_shifts": "The blank only adds HfO₂ to HfO₂, which should shift nothing, yet its vacuum step lies 0.26 ± 0.05 V from that of the stack with no layer, for an unknown cause. So the zero of these shifts is unsure by about that much, and those from the blank were mostly more negative than the measured ones. This layer's mean shift is negative from the blank and positive from the stack with no layer, so the calculation doesn't show which way it moves a threshold.", "threshold_shift_of_all_cells_V": {"mean": -0.255, "standard_error": 0.071, "cells": 127, "mean_from_the_stack_with_no_layer": 0.009}, "r2SCAN": {"vacuum_step_hafnia_less_silica_eV": -1.058, "slab_gap_eV": 3.688, "highest_filled_state_shares": {"Si": 0.01, "O": 0.9, "Hf": 0.02, "Lu": 0.07, "Zr": 0.01}, "lowest_empty_state_shares": {"Si": 0.0, "O": 0.48, "Hf": 0.52, "Lu": 0.0, "Zr": 0.0}, "threshold_shift_V": -0.102, "largest_force_left_eV_per_angstrom": 0.612, "dopants": {"Lu": {"effective_coordination_number": 5.06, "oxygen_bond_angstrom": 2.179, "share_of_its_oxygens_on_Si": 0.5, "share_of_its_oxygens_on_Hf": 0.55}, "Zr": {"effective_coordination_number": 5.18, "oxygen_bond_angstrom": 2.083, "share_of_its_oxygens_on_Si": 0.18, "share_of_its_oxygens_on_Hf": 0.73}}, "Si_O_Si_bridges": 41, "oxygens_on_one_Si": 14, "O_O_bonds": 0}, "structure_from_the_learned_potentials": {"cell_angstrom": [10.5, 10.5, 29.0], "elements": "Si Si O O Si O Si O Si Si O O O O O O Si O O Si O O Si O O O O O Si O O O O Si O O Si Si O O Si O Si Si O O Si Si O O O O O O Si O O O O O O O Si O O Si O Si Si O O Si O O O O O O Hf O Hf O O O Hf O O O O O O O Hf O O Hf O O O Hf O Hf Hf Hf Hf O Hf O Hf Hf O Hf O O O O O Hf O O Hf Hf O O Hf Hf O O O O O O O O O Hf Hf O O O Hf O Hf Hf O O O O O Lu O O O O O Zr Lu O Lu Lu Lu Zr O Lu O", "tags": "010100001110000111011110010011111110011000011100010101100011100111101110222111122111211111221222111121221221211221212112212121111211122211211112111111111111111111111", "positions_angstrom": [[4.026, 0.804, 5.971], [8.594, 4.825, 10.042], [7.85, 9.579, 5.125], [7.916, 6.243, 9.642], [6.425, 9.243, 5.883], [7.815, 1.216, 8.339], [9.622, 6.257, 5.8], [5.628, 2.714, 8.619], [4.877, 7.953, 10.593], [2.817, 2.352, 10.788], [1.542, 5.887, 11.899], [0.784, 2.546, 5.28], [5.471, 4.987, 5.332], [0.204, 5.222, 5.1], [9.85, 6.064, 7.419], [5.633, 7.677, 9.189], [7.037, 2.283, 9.263], [1.983, 9.7, 9.116], [6.724, 6.075, 7.392], [6.453, 6.335, 8.936], [10.164, 4.83, 9.652], [3.63, 3.602, 10.124], [1.725, 2.962, 13.568], [9.876, 7.841, 5.454], [8.093, 5.905, 5.291], [3.474, 7.13, 10.599], [2.8, 4.302, 5.22], [1.184, 4.244, 7.293], [6.709, 9.16, 16.02], [8.465, 0.398, 11.997], [1.756, 5.962, 9.036], [2.111, 1.734, 9.442], [6.749, 1.931, 10.808], [4.662, 3.974, 8.933], [5.57, 5.136, 9.578], [3.598, 0.368, 7.505], [8.024, 10.09, 8.249], [1.99, 6.611, 10.509], [4.479, 9.52, 10.656], [4.524, 2.376, 5.815], [1.084, 0.961, 5.584], [5.212, 10.276, 5.499], [9.383, 9.387, 5.695], [8.833, 9.662, 11.026], [8.604, 4.877, 11.664], [3.762, 1.302, 11.592], [1.238, 4.073, 5.681], [2.177, 0.593, 8.294], [4.113, 4.438, 7.472], [3.772, 9.502, 13.275], [6.049, 7.687, 5.484], [5.753, 7.481, 11.826], [2.629, 0.649, 5.103], [7.829, 9.502, 9.749], [7.079, 1.167, 12.209], [6.734, 9.429, 7.485], [9.28, 9.691, 7.3], [1.032, 0.646, 7.171], [7.983, 3.584, 9.275], [1.792, 2.895, 11.917], [0.837, 7.805, 10.511], [10.432, 10.447, 5.002], [4.257, 4.004, 5.915], [1.508, 1.451, 14.116], [5.258, 8.893, 16.808], [1.07, 9.437, 10.408], [10.146, 10.131, 10.175], [0.467, 5.274, 8.313], [4.404, 10.367, 12.032], [9.004, 8.364, 11.918], [1.589, 9.928, 11.827], [6.55, 6.152, 5.798], [5.53, 9.872, 23.186], [7.996, 8.452, 21.843], [2.98, 9.995, 23.299], [10.037, 6.349, 14.116], [1.799, 3.194, 19.569], [0.345, 1.284, 21.389], [0.704, 0.958, 16.128], [0.003, 10.023, 23.342], [9.832, 1.448, 22.989], [9.642, 2.258, 16.033], [0.335, 8.299, 21.329], [10.342, 9.853, 14.864], [9.599, 4.786, 22.856], [5.858, 7.015, 19.032], [7.842, 8.89, 17.214], [0.869, 7.952, 17.002], [7.212, 2.247, 13.392], [0.002, 4.576, 21.08], [3.091, 6.653, 23.227], [8.02, 4.6, 21.672], [1.757, 9.856, 13.814], [0.595, 3.112, 23.136], [8.465, 6.478, 23.317], [6.751, 10.057, 21.616], [6.258, 5.314, 17.212], [4.474, 0.36, 18.803], [5.402, 5.225, 21.117], [10.11, 7.908, 15.448], [5.56, 1.396, 21.38], [4.93, 8.828, 18.924], [4.235, 8.335, 22.738], [1.925, 3.108, 21.61], [8.696, 0.052, 18.557], [2.748, 8.362, 21.323], [1.636, 10.058, 21.693], [3.58, 5.06, 17.847], [4.287, 1.148, 22.99], [2.788, 1.497, 18.92], [8.23, 5.885, 19.422], [9.657, 8.127, 22.894], [0.405, 6.538, 23.198], [6.832, 10.187, 19.609], [2.825, 4.9, 21.382], [1.278, 5.182, 16.302], [5.812, 1.839, 23.998], [5.273, 4.911, 18.963], [6.847, 3.598, 19.348], [8.682, 3.058, 23.698], [6.961, 6.427, 21.8], [8.901, 3.905, 19.652], [8.07, 0.968, 22.268], [5.671, 5.308, 13.921], [4.354, 5.036, 22.892], [7.595, 6.726, 17.771], [4.432, 2.88, 19.094], [6.953, 7.9, 15.034], [6.919, 0.039, 15.246], [3.511, 3.112, 23.061], [10.472, 10.464, 17.666], [5.313, 8.568, 21.023], [2.04, 1.985, 17.207], [5.583, 6.864, 23.174], [2.765, 1.244, 21.469], [1.718, 6.562, 21.629], [6.081, 1.688, 19.188], [3.137, 8.292, 18.449], [6.043, 4.391, 23.678], [2.382, 10.143, 15.745], [9.889, 4.346, 15.891], [7.227, 1.241, 17.57], [0.808, 8.553, 18.921], [6.872, 2.905, 22.758], [2.979, 3.831, 14.177], [1.732, 10.252, 19.629], [1.3, 6.521, 19.497], [9.13, 6.342, 16.549], [8.05, 4.073, 15.175], [7.328, 4.342, 13.309], [9.405, 8.82, 19.285], [10.06, 4.162, 18.031], [3.68, 6.626, 15.072], [1.474, 7.928, 14.419], [5.618, 2.783, 15.877], [1.601, 4.882, 18.305], [2.998, 8.252, 16.336], [5.908, 0.138, 12.541], [9.946, 6.573, 12.044], [4.594, 4.582, 15.649], [1.835, 5.755, 14.176], [7.32, 1.993, 15.64], [0.456, 3.883, 14.06], [5.324, 7.37, 13.824], [8.709, 1.851, 19.611]]}, "structure_after_r2SCAN": {"cell_angstrom": [10.5, 10.5, 29.0], "elements": "Si Si O O Si O Si O Si Si O O O O O O Si O O Si O O Si O O O O O Si O O O O Si O O Si Si O O Si O Si Si O O Si Si O O O O O O Si O O O O O O O Si O O Si O Si Si O O Si O O O O O O Hf O Hf O O O Hf O O O O O O O Hf O O Hf O O O Hf O Hf Hf Hf Hf O Hf O Hf Hf O Hf O O O O O Hf O O Hf Hf O O Hf Hf O O O O O O O O O Hf Hf O O O Hf O Hf Hf O O O O O Lu O O O O O Zr Lu O Lu Lu Lu Zr O Lu O", "tags": "010100001110000111011110010011111110011000011100010101100011100111101110222111122111211111221222111121221221211221212112212121111211122211211112111111111111111111111", "positions_angstrom": [[4.026, 0.804, 5.971], [8.566, 4.848, 10.014], [7.85, 9.579, 5.125], [7.925, 6.284, 9.613], [6.425, 9.243, 5.883], [7.815, 1.216, 8.339], [9.622, 6.257, 5.8], [5.628, 2.714, 8.619], [4.895, 8.12, 10.525], [2.812, 2.447, 10.726], [1.658, 5.945, 11.862], [0.784, 2.546, 5.28], [5.471, 4.987, 5.332], [0.204, 5.222, 5.1], [9.85, 6.064, 7.419], [5.629, 7.723, 9.14], [7.073, 2.324, 9.227], [1.985, 9.698, 9.095], [6.724, 6.075, 7.392], [6.46, 6.382, 8.928], [10.163, 4.864, 9.679], [3.63, 3.68, 10.068], [1.82, 3.31, 13.438], [9.876, 7.841, 5.454], [8.093, 5.905, 5.291], [3.494, 7.296, 10.525], [2.8, 4.302, 5.22], [1.184, 4.244, 7.293], [6.716, 9.693, 16.095], [8.513, 0.212, 11.992], [1.752, 6.0, 9.016], [2.114, 1.757, 9.42], [6.906, 1.984, 10.793], [4.697, 4.004, 8.913], [5.592, 5.169, 9.582], [3.598, 0.368, 7.505], [8.024, 10.09, 8.249], [2.04, 6.683, 10.468], [4.532, 9.707, 10.567], [4.524, 2.376, 5.815], [1.084, 0.961, 5.584], [5.212, 10.276, 5.499], [9.383, 9.387, 5.695], [8.826, 9.51, 10.97], [8.484, 4.838, 11.632], [3.788, 1.462, 11.573], [1.238, 4.073, 5.681], [2.177, 0.593, 8.294], [4.113, 4.438, 7.472], [3.834, 9.701, 13.203], [6.049, 7.687, 5.484], [5.776, 7.738, 11.779], [2.629, 0.649, 5.103], [7.789, 9.456, 9.722], [7.27, 1.184, 12.173], [6.734, 9.429, 7.485], [9.28, 9.691, 7.3], [1.032, 0.646, 7.171], [7.99, 3.646, 9.15], [1.806, 3.081, 11.808], [0.87, 7.839, 10.544], [10.432, 10.447, 5.002], [4.257, 4.004, 5.915], [1.598, 1.802, 14.016], [5.208, 9.684, 16.767], [1.066, 9.457, 10.385], [10.111, 10.048, 10.116], [0.467, 5.274, 8.313], [4.485, 10.542, 11.954], [9.004, 8.178, 11.81], [1.596, 10.09, 11.742], [6.55, 6.152, 5.798], [5.639, 10.604, 23.065], [8.105, 9.185, 21.722], [3.09, 10.728, 23.178], [10.267, 6.626, 14.12], [1.93, 3.903, 19.427], [0.462, 2.037, 21.274], [0.829, 1.404, 15.989], [0.112, 10.755, 23.221], [9.941, 2.181, 22.868], [9.731, 2.713, 15.942], [0.468, 9.018, 21.236], [10.439, 10.194, 14.698], [9.708, 5.518, 22.735], [5.768, 7.621, 18.664], [7.778, 9.44, 17.34], [0.943, 8.347, 16.989], [7.637, 2.283, 13.262], [0.076, 5.24, 20.938], [3.201, 7.385, 23.106], [8.129, 5.333, 21.551], [1.83, 10.199, 13.719], [0.704, 3.844, 23.015], [8.574, 7.21, 23.196], [6.861, 10.789, 21.495], [6.273, 5.639, 17.088], [4.512, 1.006, 18.888], [5.493, 5.977, 20.997], [10.315, 8.285, 15.351], [5.669, 2.129, 21.259], [4.94, 9.483, 18.852], [4.344, 9.067, 22.616], [2.034, 3.84, 21.489], [8.764, 0.724, 18.431], [2.857, 9.094, 21.202], [1.746, 10.791, 21.572], [3.547, 5.82, 17.856], [4.396, 1.881, 22.869], [2.845, 2.159, 18.814], [8.165, 6.547, 19.198], [9.766, 8.86, 22.773], [0.514, 7.27, 23.077], [6.931, 10.932, 19.504], [2.934, 5.632, 21.261], [1.378, 5.639, 16.165], [5.922, 2.571, 23.877], [5.282, 5.562, 18.876], [6.866, 4.227, 19.46], [8.792, 3.79, 23.577], [7.07, 7.159, 21.678], [8.929, 4.606, 19.536], [8.18, 1.7, 22.147], [5.704, 5.79, 13.881], [4.464, 5.768, 22.77], [7.51, 7.244, 17.45], [4.523, 3.532, 18.696], [6.822, 8.226, 15.374], [7.163, 0.406, 15.18], [3.62, 3.845, 22.94], [10.51, 10.851, 17.447], [5.494, 9.172, 20.904], [2.103, 2.45, 17.066], [5.692, 7.597, 23.053], [2.874, 1.976, 21.348], [1.827, 7.295, 21.508], [6.142, 2.364, 19.062], [3.137, 8.994, 18.415], [6.152, 5.124, 23.557], [2.432, 10.538, 15.669], [9.96, 4.879, 15.689], [7.183, 1.95, 17.387], [0.838, 9.267, 18.826], [6.981, 3.638, 22.637], [3.1, 4.151, 14.031], [1.757, 10.983, 19.51], [1.31, 7.225, 19.447], [9.142, 6.849, 16.366], [8.252, 4.497, 14.774], [6.962, 4.357, 13.182], [9.498, 9.698, 19.396], [10.07, 4.816, 17.89], [3.808, 7.022, 15.065], [1.644, 8.287, 14.381], [5.951, 3.362, 14.962], [1.578, 5.606, 18.208], [3.07, 8.663, 16.313], [5.966, 0.316, 12.532], [9.991, 6.409, 12.06], [4.707, 4.995, 15.565], [2.021, 6.114, 14.099], [7.611, 2.389, 15.421], [0.583, 4.25, 13.93], [5.405, 7.828, 13.812], [8.848, 2.543, 19.382]]}, "run_times": ["melt and quench of 2 cells with the learned potential PET-MAD, 64 runs (165 atoms): 2,137 to 4,841 s each on 4 vCPUs (AMD EPYC, Intel Xeon).", "r²SCAN relaxation, 127 runs (165 atoms): 140 to 736 s each on 16 vCPUs (AMD EPYC, Intel Xeon).", "HSE06 single point, 4 runs (165 atoms): 404 to 910 s each on 16 vCPUs (AMD EPYC, Intel Xeon)."]}